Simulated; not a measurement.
{"property": "adsorption energy", "adsorbate": "CoCp(CO)2", "adsorbate_name": "dicarbonyl(cyclopentadienyl)cobalt", "adsorbate_formula": "C7H5CoO2", "surface": "a free monolayer of h-BN", "series": ["Adsorption of CoCp(CO)2 on layered materials, changing the material"], "definition": "The energy of the slab with one adsorbate, less those of the relaxed clean slab and the free adsorbate, so that a negative one means binding. It has no zero-point, thermal or spin–orbit term.", "method": "Plane-wave PAW DFT, with a dipole correction and Gaussian smearing of 0.01 eV, extrapolated to none. r²SCAN+rVV10 relaxed the slabs at a cutoff of 570 eV with the Γ point. rev-vdW-DF2, RPBE-D3, HSE06-D3 and ωB97M-V are self-consistent single points on those structures, at 510 eV (570 for ωB97M-V). D3 is the dftd3 library's, with zero damping for RPBE and Becke–Johnson damping for HSE06. The free adsorbate is in a box, at Γ, relaxed from a conformer that the learned potential OrbMol chose. The DFT code's cutoffs are the middle of a smooth edge, and its single points have its search for lower electronic states. The slab's runs have no spin, and that with the adsorbate was tested for a magnetic state.", "slab": "The sheet has the bulk crystal's lattice, and one atom is held so that it can't drift. Its cell has 25 B and 25 N, and one adsorbate on one side, which is 0.74 per nm².", "search": "The learned potential PET-MAD with D3 and another learned potential proposed poses from 240 starts and 48 further moves. DFT took a few steps in 14 trials, and went on to relax 4. The search was for the whole molecule, and didn't look for its reactions, whose products may lie much lower. A further search with PET-MAD, from 80 more starts, let the molecule's ligands slip on its metal, and DFT's trials include its best whole poses. Starts were put in contact, so a barrier may lie between the gas and a structure here.", "known_errors": "Against 9 measured energies of hydrocarbons, N₂ and CO on graphite or graphene, r²SCAN+rVV10 passed our check. It missed them by 0.01 eV on average (3% of their mean), and changes between like cases by 0.02 eV (7%). The other methods' errors in the energies were 6% in rev-vdW-DF2 and 6% in RPBE-D3. None of those adsorbates had Co, so this case counts as unchecked. In 76 adsorptions of molecules on silicon and, less often, its oxide and nitride, mostly weak ones, the mean differences from our values corrected to CCSD(T) were 8% (0.05 eV) for r²SCAN+rVV10, 10% for rev-vdW-DF2, 12% for ωB97M-V, 15% for RPBE-D3 and 17% for HSE06-D3. In 70 random cases, two searches that were at least as thorough as this one differed by over 0.05 eV in five (by up to 1.2 eV, or about 50%), and in a sixth only one of them found a minimum with the molecule whole. So a lower structure is missed in a few per cent or more. In 25 cases, 1.3 to 2 times the area moved the energy by 0.02 eV on average (1%), and 0.19 at most. In 27 cases on nine crystalline faces, a slab half as thick again moved it by 0.01 eV on average (1%) and 0.08 at most, but on rutile TiO₂(110) the thickness moved it by up to 0.3 eV (12%).", "adsorption_energy_eV": {"r²SCAN+rVV10": -0.52, "rev-vdW-DF2": -0.46, "RPBE-D3": -0.47, "HSE06-D3": -0.53, "ωB97M-V": -0.58}, "agreement": "The 5 functionals agree on the sign. They span 0.12 eV, or 23% of r²SCAN+rVV10's value.", "log10_of_the_desorption_rate_per_s": {"about": "Only an estimate, which takes the binding energy for the barrier. Its prefactor of 1e16 per second is assumed, and could be off by two or three powers of ten. Each 0.1 eV of error in the energy is about another, and r²SCAN+rVV10 mostly binds too strongly, so the true rate is probably higher, and may lie outside the range. A reaction may come first.", "150 °C": {"r²SCAN+rVV10": 10, "range_over_the_functionals": [9, 11]}, "300 °C": {"r²SCAN+rVV10": 11, "range_over_the_functionals": [11, 12]}}, "in_r²SCAN+rVV10": {"geometry": {"about": "A bond here is a distance within 0.4 Å of the sum of two covalent radii, or 0.3 Å with H.", "binding": "No atom of it is within bonding distance of the surface, and it has no ordinary hydrogen bond.", "pair_that_comes_nearest_to_a_bond_ang": {"adsorbate O to surface B": 3.08}, "height_of_its_lowest_O_over_the_outermost_B_and_N_ang": 3.05, "its_most_changed_bonds_free_and_adsorbed_ang": {"Co–C": [[2.087, 2.057], [2.063, 2.093], [2.052, 2.057], [2.092, 2.089]], "C–C": [[1.437, 1.42], [1.423, 1.439], [1.405, 1.419], [1.415, 1.405]]}, "largest_move_in_the_slab_but_for_H_ang": {"N": 0.04}, "shortest_distance_to_its_periodic_images_ang": 7.18}, "parts_of_the_energy_eV": {"straining_the_slab": 0.01, "straining_the_adsorbate": 0.0, "joining_the_two_in_those_shapes": -0.53}, "rVV10's_term_within_the_whole_eV": -0.34, "bader_charges_e": {"net_on_the_adsorbate's_atoms": -0.01}, "dipole_of_the_free_adsorbate_debye": 3.1, "shift_of_the_vacuum_level_on_adsorption_eV": -0.3, "structure": {"about": "In Å, from the slab's nearest atom, with z along the outward normal.", "cell_ang": [[12.503, 0.0, 0.0], [-6.251, 10.828, 0.0], [0.0, 0.0, 21.0]], "adsorbate": ["Co -0.03 -3.03 3.73", "C -1.16 -1.30 3.39", "C -2.00 -2.43 3.40", "C -1.85 -3.08 4.68", "C -0.94 -2.33 5.47", "C -0.48 -1.26 4.66", "H -1.01 -0.61 2.58", "H -2.63 -2.76 2.59", "H -2.35 -3.99 4.97", "H -0.63 -2.56 6.47", "H 0.26 -0.52 4.95", "C 0.11 -4.69 3.31", "O 0.19 -5.81 3.04", "C 1.61 -2.72 3.32", "O 2.71 -2.51 3.07"], "nearest_atoms_of_the_slab": ["N 0.00 0.00 0.00", "N -3.75 -2.17 0.00", "B 0.00 -1.45 -0.03", "B -1.25 0.72 0.00", "B -2.50 -1.44 -0.02", "B -3.75 -3.61 0.00", "N -1.25 -2.17 -0.04", "N -2.50 -4.33 0.00", "N -2.50 0.00 0.00", "B 0.00 -5.78 -0.03", "B -1.25 -3.61 -0.03", "B 2.50 -1.44 -0.02", "N 3.75 -2.17 -0.03", "N 1.25 -6.50 -0.03", "N 0.00 -4.33 -0.05", "N 1.25 -2.17 -0.04", "B 3.75 -3.61 -0.01", "N -1.25 -6.50 -0.02", "B 1.25 -3.61 -0.03", "N 2.50 -4.33 -0.02", "B 1.25 0.72 0.01", "B -5.00 -1.44 0.00", "N -1.25 2.17 0.01", "B 2.50 -5.77 -0.02", "N -5.00 -4.33 0.01", "B 1.25 -7.94 -0.01"]}}, "orbital_levels_from_the_vacuum_eV": {"about": "A thin slab's edges differ from a thick crystal's, and may be those of either face. An empty level within 1.2 eV of the vacuum is left out.", "r²SCAN+rVV10": {"clean_slab_over_the_whole_zone": {"highest_filled": -6.03}, "free_adsorbate": {"highest_filled": -5.24, "lowest_empty": -2.22}, "clean_slab_on_the_mesh": {"highest_filled": -6.44}, "with_the_adsorbate_on_the_mesh": {"highest_filled": -5.09, "lowest_empty": -2.07, "shares_of_those_on_the_adsorbate": [0.98, 0.99]}}, "HSE06": {"clean_slab_over_the_whole_zone": {"highest_filled": -6.57}, "free_adsorbate": {"highest_filled": -5.78, "lowest_empty": -1.35}, "clean_slab_on_the_mesh": {"highest_filled": -7.0}, "with_the_adsorbate_on_the_mesh": {"highest_filled": -5.61, "shares_of_those_on_the_adsorbate": [0.98]}}}, "runs_below": "They are those on the slab with its adsorbate, and any that ran out of memory. The references' had like inputs, and are left out with their warnings. The first steps were stopped after six on purpose, which the DFT code can call a failure.", "run_times": ["relaxations with a learned potential, and not DFT (65 atoms): 45 s on one shared H100.", "search for poses with the learned potential PET-MAD-S 1.6.0 and D3, 2 runs (65 atoms): 909 to 914 s each on 16 vCPUs (AMD EPYC).", "r²SCAN+rVV10 first steps from several poses in the DFT code, 4 runs (65 atoms): 125 to 266 s each on 8 vCPUs (AMD EPYC).", "r²SCAN+rVV10 relaxation, 6 runs (65 atoms): 36 to 256 s each on 8 vCPUs (AMD EPYC, Intel Xeon).", "r²SCAN+rVV10 single point, 2 runs (65 atoms): 136 to 349 s each on 8 vCPUs (AMD EPYC, Intel Xeon).", "rev-vdW-DF2 and RPBE single points (65 atoms): 53 s on 8 vCPUs (Intel Xeon).", "HSE06 single point (65 atoms): 114 s on 8 vCPUs (AMD EPYC).", "ωB97M-V single point (65 atoms): 403 s on 8 vCPUs (AMD EPYC)."]}